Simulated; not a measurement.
{"formula": "MnPt4Cu4", "space_group": "I4/mmm", "property": "magnetic ground state among collinear orders", "method": {"name": "r²SCAN", "program": "dft", "known_error": "On metals of V to Ni other than oxides and halides in our tests, it told rightly whether a magnet has a net moment or is an antiferromagnet in 82 of 96, made strong magnets' net moments 14% too large on average, and gave moments to 13 of 22 that have no magnetic order. Its competing phases and elements may have used any of our builds. Put on one zero, their energies agreed within 0.13 meV per atom in nine of ten, but about one magnetic run in fifty ended in another state."}, "notes": ["The moments are spins alone, and a site's is that within a sphere whose radius is about 0.4 of its atom's shortest bond.", "The values with spin–orbit coupling rest on a further run, with no atom moved and the spins started along c. All the others leave it out.", "Moments that are too large can reverse the polarisation's sign, as they do in iron.", "In our tests r²SCAN made most magnetic metals' net moments too large, a few by over half. A weak moment can be several times too large, and even a large one may not be real."], "caution": "Some of these results are doubtful; see the notes after them.", "structure": {"cell": {"a": 8.006, "c": 3.803}, "sites": [["Mn", "2a", 0, 0, 0], ["Pt", "8i", 0.3223, 0, 0], ["Cu", "8h", 0.3337, 0.3337, 0]], "relaxed_in": "r²SCAN", "starting_structure": "a calculated one from the Alexandria database"}, "values": {"magnetic_order": "ferromagnetic", "kind_of_order_is_decided_in_this_method": true, "net_moment_μB_per_formula_unit": 4.63, "magnetisation_T": 0.44, "site_moments_μB": {"Mn": 3.9, "Pt": 0.11, "Cu": 0.05}, "spin_polarisation_at_fermi_level_percent": -5, "with_spin_orbit": {"sizes_of_spin_moments_μB": {"Mn": 3.9}, "net_spin_moment_μB_per_formula_unit": 4.74}, "without_it_on_the_same_k_points": {"sizes_of_spin_moments_μB": {"Mn": 3.92}, "net_spin_moment_μB_per_formula_unit": 4.88}, "list_of_orders": [{"order": "parallel spins", "energy_meV_per_magnetic_atom": 0}, {"order": "spins opposed in none of the Mn–Mn pairs at 3.80 Å and all at 5.97 Å", "energy_meV_per_magnetic_atom": 11.5}, {"order": "spins opposed in none of the Mn–Mn pairs at 3.80 Å and 1/4 at 5.97 Å", "energy_meV_per_magnetic_atom": 21}, {"order": "spins opposed in all of the Mn–Mn pairs at 3.80 Å and half at 5.97 Å", "energy_meV_per_magnetic_atom": 57}]}, "ground_state": {"method": "r²SCAN", "program": "dft", "energy_above_hull_meV_per_atom": 62}, "notes_on_the_results": {"notes": ["By their coarse meshes of k-points, the list's energies can be several meV off.", "The polarisation is averaged over about 0.1 eV, and is negative since it favours the minority spin.", "This is the lowest state found from five collinear starts. The list's distances and energies, per Mn, are from rougher runs with fewer k-points, on the structure relaxed from parallel spins. With the full k-points, and relaxed only where that promised a gain, the best other state lies 5.9 meV per Mn higher. The list leaves out further states, from +65 up."]}}